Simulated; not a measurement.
{"formula": "AgZn2GaSe4", "space_group": "I-42m", "property": "point defect", "of": {"defect": "Ga on Zn's site"}, "method": {"name": "r²SCAN supercell at one k-point, searched from several starting structures in PBEsol, corrected for its size, and set against HSE06's band edges", "program": "VASP 6.6.1, with our DFT code for the band edges and the permittivity, and pydefect 0.10.1 for the correction", "known_error": "This sort of defect wasn't checked systematically, but donors' levels deeper than 0.1 eV were 0.4 eV from measured ones on average, and anion vacancies' 0.6 eV; formation energies were 0.5 eV off for Schottky and Frenkel pairs, nearly all in halides, and a like calculation of neutral oxygen vacancies was 0.8 eV off."}, "notes": ["Charges from +1 to −1 were calculated, in a supercell of 48 atoms whose images lie 10.8 Å apart. There, at one mean-value k-point, away from Γ, VASP relaxed eleven defect structures with PBEsol, and then, with r²SCAN, the best at each charge that the defect held. A relaxation stops, often at its first step in the second functional, once it is predicted to gain under 4 meV more in the first or 8 meV in the second, and that gain is counted. One that runs out of steps may have up to 50 meV left. The size correction (after Kumagai and Oba) uses a static permittivity of 10.0 to 10.1 by axis.", "Only the nearest neighbours are listed, so longer bonds may be left out.", "The remaining notes are on the crystal's structure and ground state.", "r²SCAN puts Cu's and Ag's filled d levels too high, so such a compound's gap is typically 0.6 to 1.1 eV too narrow, and can close."], "caution": "The crystal's structure or ground state is in some doubt; see the notes after the results.", "structure": {"cell": {"a": 5.823, "c": 11.212}, "sites": [["Ag", "2a", 0, 0, 0], ["Zn", "4d", 0, 0.5, 0.25], ["Ga", "2b", 0, 0, 0.5], ["Se", "8i", 0.2346, 0.2346, 0.3707]], "relaxed_in": "r²SCAN", "starting_structure": "a calculated one from the Materials Project"}, "values": {"host_band_gap_eV": 1.84, "stable_charges": [1, 0], "transition_levels": [{"charges": "+1/0", "above_valence_band_eV": 1.82, "below_conduction_band_eV": 0.02, "kind": "shallow donor"}], "formation_energy_with_fermi_level_at_valence_band_top_eV": {"+1": -0.72, "0": 1.09, "-1": 3.37}, "formation_energy_with_fermi_level_in_mid_gap_eV": 0.19, "growth_for_these_energies": {"favours_the_defect": "most", "chemical_potentials_from_elements_at_0_K_eV": {"Ga": -0.91, "Zn": -1.07}, "in_equilibrium_with": ["the phases into which the crystal would decompose, in its place", "elemental Ag", "solid ZnSe from the Materials Project", "solid AgGaSe₂ from the Materials Project", "solid ZnGa₂Se₄ from the Materials Project"]}, "opposite_growth": {"chemical_potentials_from_elements_at_0_K_eV": {"Ga": -1.9, "Zn": -1.67}, "in_equilibrium_with": ["the phases into which the crystal would decompose, in its place", "solid ZnSe from the Materials Project", "solid AgGaSe₂ from the Materials Project", "solid AgSe₂ (structure by analogy)", "solid Ag₉GaSe₆ from the Materials Project"], "adds_to_formation_energy_eV": 0.4}}, "ground_state": {"method": "r²SCAN", "program": "our DFT code", "energy_above_hull_meV_per_atom": 9, "magnetic_order": "none"}, "notes_on_the_results": {"notes": ["Aligned by the mean electrostatic potential, HSE06's valence-band top lies 0.36 eV below r²SCAN's, and its conduction-band bottom 0.22 eV above r²SCAN's, whose gap is 1.25 eV with the supercell's settings. Unless it is said below, a deep level stays put while those edges move, so its depth changes by that edge's shift.", "The level (+1/0) is shallow: no deeper state of its electron was found by a search that began in PBEsol, and a hydrogen-like model with a calculated band mass of 0.13 free-electron masses binds it by roughly 0.017 eV. No negative state was found to be stable in the gap (though the crossing (+1/−1) lies only 0.21 eV inside the conduction band).", "At a charge of +1, it has 4 Se at 2.44 Å, where Zn had 4 Se at 2.47 Å.", "At a charge of −1 it or the atoms near it can rearrange, but the best such structure that was found misses being stable by 0.44 eV where it comes nearest: it has 3 Se at 2.61 to 2.68 Å, 1 Ag at 2.70 Å, 1 Zn at 2.95 Å and 1 Ga at 2.99 Å, where Zn had 4 Se at 2.47 Å (of which 1 Se is now 3.98 Å away), and lies 1.7 Å off the site.", "These energies put the crystal 9 meV per atom above its competing phases of other formulas, which is within the functional's error, so it is taken as level with them, which narrows the chemical potentials' range or fixes them.", "With the Fermi level less than 0.72 eV above the valence-band top its energy is below zero, so it would form until it had pushed the Fermi level back.", "The remaining notes are on the crystal's structure and ground state.", "Learned potentials relaxed some other structures of this formula and put them higher, and DFT didn't calculate them, so one may still be lower."]}, "run_times": {"this_property": ["Our DFT code, r²SCAN single point (8 atoms, 75 k-points): 5 s on 4 vCPUs (Intel Xeon 6975P-C).", "Our DFT code, HSE06 single point (8 atoms, 75 k-points): 35 s on 16 vCPUs (AMD EPYC).", "Our DFT code, r²SCAN single point with band energies (8 atoms, 5×5×5 k-mesh, bands at 4 k-points): 9 s on 4 vCPUs (AMD EPYC).", "Our DFT code, r²SCAN DFPT Γ-point phonons, permittivity and Born charges with their ground state (8 atoms, 147 k-points, 8×8×8 k-mesh for the density and further k-points of its own for the field's response): 74 s on 16 vCPUs (AMD EPYC).", "pydefect, finite-size charge corrections, 15 runs: 2 to 3 s each on 4 vCPUs, summing to 36 s.", "Its runs, timed or not, include those on the perfect crystal, and any on an element, but not those behind its hull of competing phases."]}}